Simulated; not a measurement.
{"formula": "Y6CO5", "space_group": "C2/m", "property": "electric field gradients and quadrupole couplings", "method": {"name": "r²SCAN", "program": "dft", "known_error": "In our tests on 74 crystals, 83 quadrupole couplings of various elements lay typically 10% from the measured ones, and within 25% four times in five, though small ones can be far off."}, "notes": ["The gradients are for atoms at rest. Vzz is the tensor's principal value of largest size. A coupling is the size of eQVzz/h, for the isotope's tabulated quadrupole moment Q (Stone, IAEA, INDC(NDS)-0833, 2021). A site's number counts its element's sites in the structure's order."], "caution": "Some of these results are doubtful; see the notes after them.", "values": {"sites": {"Y1": {"Vzz_1e21_V_per_m2": -7.8, "asymmetry": 0.06}, "Y2": {"Vzz_1e21_V_per_m2": -7.46, "asymmetry": 0.04}, "C": {"Vzz_1e21_V_per_m2": -0.07, "asymmetry": 0.43}, "O1": {"Vzz_1e21_V_per_m2": -0.83, "asymmetry": 0.4, "Vzz_axis": "at 44° to its shortest bond (to Y)", "isotope": "17O", "quadrupole_coupling_size_MHz": 0.514, "highest_NQR_line_MHz": 0.15}, "O2": {"Vzz_1e21_V_per_m2": 0.79, "asymmetry": 0.0, "Vzz_axis": "at 55° to its shortest bond (to Y)", "isotope": "17O", "quadrupole_coupling_size_MHz": 0.488, "highest_NQR_line_MHz": 0.146}, "O3": {"Vzz_1e21_V_per_m2": -0.59, "asymmetry": 0.69, "Vzz_axis": "at 62° to its shortest bond (to Y)", "isotope": "17O", "quadrupole_coupling_size_MHz": 0.366, "highest_NQR_line_MHz": 0.102}}}, "structure": {"cell": {"a": 5.931, "b": 10.283, "c": 5.945, "beta": 109.42}, "sites": [["Y", "4i", 0.2473, 0, 0.7542], ["Y", "8j", 0.2464, 0.1643, 0.2463], ["C", "2a", 0, 0, 0], ["O", "2d", 0, 0.5, 0.5], ["O", "4g", 0, 0.333, 0], ["O", "4h", 0, 0.1641, 0.5]], "relaxed_in": "r²SCAN", "starting_structure": "a calculated one from the Alexandria database"}, "ground_state": {"method": "r²SCAN", "program": "dft", "energy_above_hull_meV_per_atom": 83, "magnetic_order": "none"}, "notes_on_the_results": {"notes": ["At O1, a coarser mesh of k-points changes the gradient by 6%.", "By Löwdin's projections, O1's p orbital along the axis of Vzz holds 1.67 electrons, and the two across it 1.66 each on average; O2's p orbital along the axis of Vzz holds 1.65 electrons, and the two across it 1.66 each on average; O3's p orbital along the axis of Vzz holds 1.67 electrons, and the two across it 1.66 each on average. These counts move charge from anions to cations, so they compare only between sites with like neighbours, and to about 0.03 electron. In our tests an imbalance of under 0.2 electron followed the gradient poorly.", "At Y1, Y2 and C, a coarser mesh of k-points may change the gradient by up to a quarter, or by 0.04 × 10²¹ V/m² where it is small."]}, "run_times": {"this_property": ["r²SCAN single point with electric field gradients, 2 runs (12 atoms): 8 s (525 k-points) and 10 s (11×11×11 k-mesh) on 16 vCPUs (AMD EPYC).", "r²SCAN single point (12 atoms, 525 k-points): 12 s on 16 vCPUs (AMD EPYC).", "Together these used 8.0 vCPU-minutes."]}}